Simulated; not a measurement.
{"formula": "SrPt2InSi", "space_group": "P4/nmm", "property": "Bader charges", "method": {"name": "r²SCAN, with Bader's analysis of the density", "program": "our DFT code", "known_error": "In our tests on over 100 crystals, our DFT code's and VASP's mean charges of an element differed by 0.01 e in the median, and by about 0.3 e at most, in perchlorates, where our DFT code's match a calculation with all the electrons."}, "notes": ["Sites are numbered by element in the order of the structure's list, and are given only where an element's atoms differ by 0.05 e or more.", "A Bader charge is not an oxidation state: in a salt it's usually smaller, and in an alloy it also counts how the atoms share the space.", "Our own script averages the atoms' charges, and gives any maximum of the density on a bond between two like atoms of a non-metal or metalloid to those atoms.", "Electrons between the atoms, as in an electride, count as an atom's unless the density has a maximum there.", "The values leave out spin–orbit coupling."], "values": {"mean_charges_e": {"Sr": 1.44, "Pt": -1.41, "In": 0.38, "Si": 1.0}, "charges_of_unlike_sites_e": {"Pt1": -1.24, "Pt2": -1.57}, "mean_basin_volumes_Å3": {"Sr": 17.5, "Pt": 26.1, "In": 20.4, "Si": 12.2}}, "structure": {"origin_choice": 2, "cell": {"a": 4.413, "c": 10.509}, "sites": [["Sr", "2c", 0.25, 0.25, 0.2365], ["Pt", "2a", 0.75, 0.25, 0], ["Pt", "2c", 0.25, 0.25, 0.6659], ["In", "2b", 0.75, 0.25, 0.5], ["Si", "2c", 0.25, 0.25, 0.8907]], "relaxed_in": "r²SCAN", "starting_structure": "a calculated one from the Open Quantum Materials Database"}, "ground_state": {"method": "r²SCAN", "program": "our DFT code", "energy_above_hull_meV_per_atom": 0, "magnetic_order": "none"}, "run_times": {"this_property": ["Our DFT code, r²SCAN single point with Bader charges (10 atoms, 432 k-points): 28 s on 4 vCPUs (AMD EPYC)."]}}